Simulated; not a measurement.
{"formula": "Cu4Au3", "space_group": "I4/mmm", "property": "Mössbauer parameters", "of": {"nucleus": "197Au"}, "method": {"name": "r²SCAN", "program": "dft", "known_error": "Those of linear gold(I) were 11 to 38% too small, and those of square-planar gold(III) up to 1.9 mm/s off, most of all where the measured one is near zero."}, "notes": ["Spin–orbit coupling is left out, which can move the gradients at and beside Au. In our tests it moved some heavy elements' by next to nothing, and Bi's in Bi₂Se₃ by over half."], "structure": {"cell": {"a": 3.052, "c": 21.214}, "sites": [["Cu", "4e", 0, 0, 0.1315], ["Cu", "4e", 0, 0, 0.4271], ["Au", "2a", 0, 0, 0], ["Au", "4e", 0, 0, 0.296]], "relaxed_in": "r²SCAN", "starting_structure": "a calculated one from the Alexandria database"}, "values": {"sites": {"Au1": {"isomer_shift_mm_per_s": null, "quadrupole_splitting_mm_per_s": -0.85, "Vzz_1e21_V_per_m2": -7.97, "asymmetry": 0, "Vzz_axis": "along c (towards a neighbouring Cu)"}, "Au2": {"isomer_shift_mm_per_s": null, "quadrupole_splitting_mm_per_s": -0.27, "Vzz_1e21_V_per_m2": -2.51, "asymmetry": 0, "Vzz_axis": "along c (towards a neighbouring Cu)"}}}, "ground_state": {"method": "r²SCAN", "program": "dft", "energy_above_hull_meV_per_atom": 31, "magnetic_order": "none"}, "notes_on_the_results": {"notes": ["The parameters are for atoms at rest. Velocities are for the γ ray of 77.3 keV. The splitting has the sign of eQVzz, for the ground level's tabulated quadrupole moment Q of +547 mb (Stone, IAEA, INDC(NDS)-0833, 2021). A site's number counts its element's sites in the structure's order.", "At Au1 the isomer shift comes out as +1.86 mm/s.", "At Au2 the isomer shift comes out as +0.83 mm/s.", "By Löwdin's projections in the DFT code, Au1's d orbitals hold 9.77 electrons, and dxy + dx²−y² − (dxz + dyz)/2 − dz² is +0.02, with z along the axis of Vzz; Au2's d orbitals hold 9.78 electrons, and dxy + dx²−y² − (dxz + dyz)/2 − dz² is +0.01, with z along the axis of Vzz. These counts move charge from anions to cations, so they compare only between sites with like neighbours, and to about 0.03 electron. A positive imbalance makes Vzz more positive, but uneven p orbitals, which aren't counted, often outweigh it.", "The isomer shift is against a source in Pt, from the density at the nucleus by a straight line that is fitted to the measured shifts of 12 sites. It misses those by nearly a fifth of their range, so the shift isn't given as a value.", "The remaining notes are on the crystal's structure and ground state.", "Another structure of this formula, one from Alexandria in space group Immm, lies 26 meV per atom below the crystal."]}, "run_times": {"this_property": ["r²SCAN single point with electric field gradients (7 atoms, 4,096 k-points): 82 s on 4 vCPUs (Intel Xeon).", "r²SCAN single point with electric field gradients on a coarser k-mesh as a check (7 atoms, 2,048 k-points): 34 s on 4 vCPUs (Intel Xeon).", "r²SCAN single point (7 atoms, 1,024 k-points): 17 s on 4 vCPUs (AMD EPYC).", "Together these used 8.9 vCPU-minutes."]}}